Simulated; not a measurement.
{"formula": "Ca3Ag2AuIn3", "space_group": "P-62m", "property": "orbital make-up of the electronic states", "method": {"name": "r²SCAN, with Löwdin's projections of the states", "program": "our DFT code", "known_error": "In our tests on 61 crystals, our DFT code and VASP agreed within 0.05 eV on a centre and 1 point on a share nine times in ten, but another choice of orbitals often changes a share by 10 to 60% of itself, and typically moves a centre by 0.1 eV, or by 0.3 for an early metal's d and 0.7 for a metal's p."}, "notes": ["Our DFT code projects the states on free atoms' orbitals, made orthogonal by Löwdin's method, and our own script averages over energy, so counts and shares are approximate.", "A shell's centre is the mean energy of the middle 80% of its filled states, over all its element's atoms, and its marks are the means around their 10% and 90% points. Its count includes its share of the bonds, so a formally empty shell has one too.", "Energies are from the Fermi level, and states are counted down to −12 eV, or −17 for In 5s and In 5p. A shell may have gaps between its marks, so its centre is a mean and needn't be a level. Weight in a distant band can pull a mark far out, and the centre too.", "Densities of states are of both spins, and are converged to about 5%, except beside narrow peaks and in dips. Those at the Fermi level are averaged over about 0.1 eV, so beside a steep edge they take in its tail.", "The rest of the states lies in shells that aren't named, such as most elements' outer s, or in no orbital, as between the atoms. Most metals' empty p shells aren't projected on, so their neighbours' counts and shares take in part of that weight.", "The empty d shell of Ca is projected on for the shares, and not for the counts.", "The d shell of Ca is wide enough to take in part of the neighbours' states, so its weight at the Fermi level can be too high.", "These states are calculated without spin–orbit coupling, which would split Au 5d and In 5p."], "structure": {"cell": {"a": 7.822, "c": 4.115}, "sites": [["Ca", "3f", 0.4013, 0, 0], ["Ag", "2d", "1/3", "2/3", 0.5], ["Au", "1a", 0, 0, 0], ["In", "3g", 0.7432, 0, 0.5]], "relaxed_in": "r²SCAN", "starting_structure": "a calculated one from the Open Quantum Materials Database"}, "values": {"filled_shells": {"Ag 4d": {"electrons_per_atom": 9.8, "centre_eV": -5.22, "lower_mark_eV": -5.5, "upper_mark_eV": -4.9}, "Au 5d": {"electrons_per_atom": 9.6, "centre_eV": -5.09, "lower_mark_eV": -6.0, "upper_mark_eV": -4.1}, "In 5s": {"electrons_per_atom": 1.5, "centre_eV": -5.42, "lower_mark_eV": -7.8, "upper_mark_eV": -1.7}, "In 5p": {"electrons_per_atom": 2.7, "centre_eV": -2.3, "lower_mark_eV": -5.8, "upper_mark_eV": -0.4}}, "states_at_the_fermi_level_per_eV_per_atom": 0.55, "mean_states_per_eV_per_atom_in_ranges_from_the_fermi_level": {"−1.5 to 0 eV": 0.42, "−0.3 to 0 eV": 0.45, "0 to 0.3 eV": 0.66, "0 to 1.5 eV": 0.41}, "shares_at_the_fermi_level_percent": {"In 5p": 43, "Ca 3d": 32, "In 5s": 2, "Au 5d": 2, "Ag 4d": 2, "the rest": 19}, "states_at_the_fermi_level_per_eV_per_atom_of_its_element": {"Ca 3d": 0.53, "Ag 4d": 0.038, "Au 5d": 0.088, "In 5s": 0.037, "In 5p": 0.71}}, "ground_state": {"method": "r²SCAN", "program": "our DFT code", "energy_above_hull_meV_per_atom": 27, "magnetic_order": "none"}, "notes_on_the_results": {"notes": ["Within 1.5 eV of the Fermi level the density of states, per eV and atom and averaged over about 0.1 eV, is highest (0.69) at +0.15 eV. It stays above half of that from −0.83 to +0.68 eV. Within 1.5 eV of the Fermi level it is lowest (0.20) at +1.20 eV."]}, "run_times": {"this_property": ["Our DFT code, r²SCAN single point with density of states, 2 runs (9 atoms, 324 k-points, 1,600-point k-mesh for the density of states): 20 to 25 s each on 16 vCPUs (AMD EPYC).", "Of these, the runs added for the analysis of the shells (methods run: r²SCAN) used 6.7 vCPU-minutes.", "Of these, the runs added for the analysis of the Fermi level (methods run: r²SCAN) used 5.3 vCPU-minutes.", "A calculation may also rest on runs that weren't added for it."]}}